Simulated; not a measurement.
{"formula": "LiAcOsH6", "space_group": "P-6m2", "property": "spin–orbit splittings at the band edges", "method": {"name": "r²SCAN with spin–orbit coupling", "program": "dft", "known_error": "In our tests on 11 semiconductors with no atom heavier than tellurium, r²SCAN's split-off energies were typically 5% under the measured ones (in Carrier and Wei, arXiv:cond-mat/0403409), while its gaps are usually too narrow, and its spin splittings have had only one test against measurement (Sakano et al., arXiv:1205.3005)."}, "notes": ["The bands, and so the gap, were made self-consistent with spin–orbit coupling, with no atom moved.", "The remaining notes are on the crystal's structure and ground state.", "With spin–orbit coupling a gap in r²SCAN is usually too narrow, so it needn't be nearer the real one than the gap without."], "caution": "The crystal's structure or ground state is in some doubt; see the notes after the results.", "structure": {"cell": {"a": 4.847, "c": 4.582}, "sites": [["Li", "1a", 0, 0, 0], ["Ac", "1d", "1/3", "2/3", 0.5], ["Os", "1e", "2/3", "1/3", 0], ["H", "6n", 0.8158, 0.1842, 0.2473]], "relaxed_in": "r²SCAN", "starting_structure": "a calculated one from the Alexandria database"}, "values": {"r²SCAN_gap_without_the_coupling_eV": 0.23, "r²SCAN_gap_with_the_coupling_eV": 0.0}, "ground_state": {"method": "r²SCAN", "program": "dft", "energy_above_hull_meV_per_atom": 66, "magnetic_order": "none"}, "notes_on_the_results": {"notes": ["With the coupling any gap is under 0.05 eV in this functional, so there are no band edges to tell of.", "HSE06 with the coupling keeps a gap, of 0.51 eV.", "The remaining notes are on the crystal's structure and ground state.", "In r²SCAN, a gap as narrow as this crystal's is often half the real one, or less.", "Spin–orbit coupling takes the ground state's density of states at the Fermi level from 0.00 to 0.04 per eV per atom."]}, "run_times": {"this_property": ["r²SCAN+SOC single point with band energies (9 atoms, 6×6×6 k-mesh, with a search for the band edges over many further k-points): 24 s on 16 vCPUs (Intel Xeon)."]}}